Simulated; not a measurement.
{"formula": "SrCuW2O8", "space_group": "P-1", "property": "relaxed structure and formation energy", "method": {"name": "r²SCAN+U (U = 3 eV on Cu and 3 eV on W)", "program": "dft", "known_error": "On oxides, oxysalts and halides of mono- and divalent Cu in our tests, each left out of the fit of its elements' energies, it missed measured formation enthalpies by 0.02 eV per atom on average. Its competing phases and elements may have used any of our builds. Put on one zero, their energies agreed within 0.13 meV per atom in nine of ten, but about one magnetic run in fifty ended in another state."}, "notes": ["A learned potential took the relaxation's first steps, and DFT finished it. No distortion of lower symmetry was looked for, except any that an order of spins or orbitals brings, so the crystal may be unstable against one.", "The values with spin–orbit coupling rest on a further run, with no atom moved and the spins started along c. All the others leave it out.", "The hull is built from a list of measured and predicted phases of these elements, in the same method. Most of those were relaxed by a learned potential and then loosely by DFT, which in a few left the potential's cell as it was.", "The energies of the metals with a U, and of O₂, F₂ and Cl₂, each have a shift that is fitted to measured formation enthalpies.", "A label such as O1 counts that element's sites, in the structure's order.", "The formation energy is relative to fcc Sr (ferromagnetic in r²SCAN, unlike the real metal; the moments lower that metal by about 8 meV per Sr atom), Cu's fitted energy, W's fitted energy and O₂'s fitted energy.", "Our list of phases has no other structure of this formula, so none was compared.", "Its gap is called direct or indirect in the zone of the magnetic cell, which is twice as large as the crystal's primitive cell and folds its bands.", "The formation energy isn't corrected for spin–orbit coupling.", "In our tests on ten oxides and oxychlorides of divalent Cu, the gap in r²SCAN with a U missed measured ones by 0.4 eV on average, and was from 1.0 too narrow to 0.4 too wide.", "r²SCAN+U can choose the wrong magnetic order, or give one to a crystal that really has none."], "caution": "Some of these results are doubtful; see the notes after them.", "values": {"formation_energy_eV_per_atom": -2.24, "energy_above_hull_meV_per_atom": 46, "band_gap_eV": 2.17, "gap_is_direct": false, "least_direct_gap_eV": 2.32, "density_g_per_cm3": 6.58, "volume_Å3_per_atom": 13.6, "magnetic_order": "antiferromagnetic", "kind_of_order_is_decided_in_this_method": true, "net_moment_μB_per_formula_unit": 0.0, "band_gap_with_spin_orbit_eV": 2.16, "dimensions_of_bonding": 3, "is_polar": false, "nearest_neighbours_Å": {"W–O": 1.75, "Cu–O": 1.9, "Sr–O": 2.44}, "neighbours": {"Sr": "6 O (2 at 2.44, 2 at 2.49 and 2 at 2.69 Å) [SrO₆ octahedron, angles 82 to 98°; 4 more O at 3.51 to 3.55 Å]", "Cu": "6 O (2 at 1.90, 2 at 2.07 and 2 at 2.63 Å)", "W": "6 O at 1.75 to 2.18 Å [WO₆ octahedron, uneven bonds, angles 71 to 103°]", "O1": "1 Cu at 1.90 Å and 2 W at 1.94 and 2.15 Å", "O2": "1 W at 1.75 Å and 1 Sr at 2.44 Å", "O3": "1 W at 1.81 Å, 1 Cu at 2.07 Å (W–O–Cu 118°) and 1 Sr at 2.69 Å", "O4": "2 W at 1.87 and 2.18 Å (104° apart), 1 Sr at 2.49 Å and 1 Cu at 2.63 Å"}, "shortest_distances_of_other_pairs_Å": {"W–W": 3.21, "Cu–W": 3.33, "Sr–W": 3.8}, "lowest_mixture_of_other_formulas": [{"formula": "CuWO4", "space_group": "P-1", "share_of_atoms": 0.5, "formation_energy_eV_per_atom": -1.744, "structure_is_from": "the Materials Project"}, {"formula": "SrWO4", "space_group": "I4_1/a", "share_of_atoms": 0.5, "formation_energy_eV_per_atom": -2.828, "structure_is_from": "the Materials Project"}], "energy_above_that_mixture_meV_per_atom": 46}, "structure": {"cell": {"a": 4.865, "b": 5.901, "c": 6.516, "alpha": 71.41, "beta": 90.37, "gamma": 68.4}, "sites": [["Sr", "1a", 0, 0, 0], ["Cu", "1f", 0.5, 0, 0.5], ["W", "2i", 0.249, 0.5253, 0.6591], ["O", "2i", 0.1599, 0.3001, 0.4843], ["O", "2i", 0.2107, 0.3313, 0.9146], ["O", "2i", 0.2947, 0.7914, 0.7151], ["O", "2i", 0.3575, 0.6968, 0.3372]], "relaxed_in": "r²SCAN+U (U = 3 eV on Cu and 3 eV on W)", "before_relaxation": {"source": "a calculated one from the Alexandria database", "space_group": "P-1", "cell": {"a": 4.975, "b": 6.032, "c": 6.625, "alpha": 70.06, "beta": 89.19, "gamma": 68.19}, "sites": [["Sr", "1a", 0, 0, 0], ["Cu", "1f", 0.5, 0, 0.5], ["W", "2i", 0.245, 0.5282, 0.6517], ["O", "2i", 0.165, 0.2979, 0.4887], ["O", "2i", 0.2047, 0.3303, 0.9124], ["O", "2i", 0.2876, 0.7939, 0.7101], ["O", "2i", 0.3544, 0.6932, 0.3341]]}}, "notes_on_the_results": {"notes": ["Through its 6 O, Sr shares corners with 4 Cu and 8 W. Through its 6 O, Cu shares edges with 4 W, and corners with 4 Sr and 2 W. Through its 6 O, W shares edges with 2 Cu and 2 W, and corners with 4 Sr and 1 Cu.", "Occupations of the d shells' natural orbitals, out of 1 for each spin, with U = 3 eV on Cu and 3 eV on W: Cu, majority 1.00 × 2, 0.99 × 2, 0.98 and minority 1.00 × 2, 0.99, 0.98, 0.32; W, 0.39, 0.38, 0.35, 0.34 × 2 in both spins.", "The electrons with a U may settle in several states, and this is the lowest that a search found in this cell."]}, "run_times": {"relaxation_and_ground_state": ["The learned potential PET-MAD, first guess at the structure, which DFT may not use (12 atoms): 20 s on 4 vCPUs (AMD EPYC).", "r²SCAN+U single point, 9 runs: from 9 s (12 atoms, 60 k-points, light settings) to 17 s (24 atoms, 18 k-points, spin-polarised, light settings) on 4 vCPUs (AMD EPYC), summing to 2.2 min.", "r²SCAN+U single point, 9 runs (spin-polarised): from 11 s (24 atoms, 30 k-points, light settings) to 31 s (24 atoms, 120 k-points) on 16 vCPUs (AMD EPYC), summing to 2.4 min.", "r²SCAN+U search for the lowest filling of the orbitals, 2 runs (spin-polarised, light settings): 16 s (24 atoms, 12 k-points) and 22 s (12 atoms, 18 k-points) on 4 vCPUs (AMD EPYC).", "r²SCAN+U relaxation (12 atoms, 60 k-points, spin-polarised, 8 steps): 17 s on 16 vCPUs (AMD EPYC).", "r²SCAN+U single point with band energies, 4 runs (24 atoms, spin-polarised): from 16 s (18 k-points, bands at 12 k-points) to 57 s (120 k-points, bands at 131 k-points) on 16 vCPUs (AMD EPYC), summing to 2.3 min.", "r²SCAN+U+SOC single point with band energies (24 atoms, 18 k-points, bands at 12 k-points): 33 s on 16 vCPUs (AMD EPYC).", "Together these used 1.7 vCPU-hours."]}}